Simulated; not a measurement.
{"formula": "K4AuBr2Cl", "space_group": "P2/m", "property": "effective masses", "method": {"name": "r²SCAN+rVV10 without spin–orbit coupling or phonons, as the bare bands' conductivity masses, averaged over each edge's carriers at 300 K", "program": "The DFT code and BoltzTraP2 26.3.1", "known_error": "In our tests against HSE06 with spin–orbit coupling, r²SCAN's mean masses were 8% off for the electrons of 12 semiconductors and 13% off for the holes of nine, which were mostly too light."}, "notes": ["A carrier's mass is the harmonic mean over directions.", "The distance to the next band is the least at one k-point, among the states within 0.1 eV of the edge.", "Spin–orbit coupling on its heavy atoms can change the masses markedly.", "Values are capped at 50 mₑ. A heavier mass is only rough, and the interpolation's noise can make it far too light.", "Coordinates of k are in the reciprocal axes of the conventional cell.", "The remaining notes are on the crystal's structure and ground state.", "In our tests on compounds of Rh, Ir, Pd, Pt or Au with oxygen or a halogen, the gap in r²SCAN+rVV10 was typically 30 to 50% narrower than HSE06's, which may itself be too wide.", "With spin–orbit coupling a gap in r²SCAN+rVV10 is usually too narrow, so it needn't be nearer the real one than the gap without."], "values": {"electron_mass_mₑ": 0.69, "electron_masses_by_direction_mₑ": {"along b": 0.32, "at 15° from [10−1]": 1.1, "at 15° from [101]": 3.4}, "electron_density_of_states_mass_mₑ": 1.0, "effective_density_of_conduction_states_at_300_K_per_cm3": 2.6e+19, "conduction_bottom_at": "zone-boundary point k = (0, 0.5, 0)", "distance_to_the_next_conduction_band_eV": 1.03, "hole_mass_mₑ": 2.5, "hole_masses_by_direction_mₑ": {"along b": 0.93, "at 4° from a": 8.6, "at 4° from the normal to the ab plane": "over 50"}, "hole_density_of_states_mass_mₑ": 4.4, "effective_density_of_valence_states_at_300_K_per_cm3": 2.4e+20, "valence_top_at": "zone-boundary point k = (0, 0.5, 0)", "distance_to_the_next_valence_band_eV": 0.9}, "structure": {"cell": {"a": 7.923, "b": 4.563, "c": 7.964, "beta": 109.3}, "sites": [["K", "2m", 0.2427, 0, 0.7407], ["K", "2n", 0.2482, 0.5, 0.257], ["Au", "1a", 0, 0, 0], ["Br", "1e", 0.5, 0.5, 0], ["Br", "1g", 0.5, 0, 0.5], ["Cl", "1f", 0, 0.5, 0.5]], "relaxed_in": "r²SCAN+rVV10", "starting_structure": "a calculated one from the Alexandria database"}, "ground_state": {"method": "r²SCAN+rVV10", "program": "dft", "energy_above_hull_meV_per_atom": 43, "magnetic_order": "none"}, "notes_on_the_results": {"notes": ["Holes, whose edge lies at the zone-boundary point k = (0, 0.5, 0): 0.93 mₑ along b, 8.60 at 4° from a and 55 at 4° from the normal to the ab plane, with a harmonic mean of 2.48. Their density-of-states mass, with all bands and valleys, is 4.45 mₑ. At the edge's own wavevector, the next band lies 0.99 eV lower. Among the states within 0.1 eV of the edge, that vertical distance falls to about 0.90 eV."]}, "run_times": {"this_property": ["r²SCAN+rVV10 single point with band energies, 5 runs (8 atoms, 32 k-points): from 6 s (bands at 72 k-points) to 11 s (bands at 320 k-points) on 16 vCPUs (Intel Xeon), summing to 38 s.", "r²SCAN+rVV10 single point with band energies (8 atoms, 32 k-points, bands at 60 k-points): 19 s on 4 vCPUs (Intel Xeon).", "BoltzTraP2, band interpolation and Boltzmann transport (8 atoms, 2 bands, 627 irreducible k-points): 21 s on 4 vCPUs (AMD EPYC).", "Together these used 13 vCPU-minutes."]}}